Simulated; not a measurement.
{"formula": "Mg3Nb6O11", "space_group": "P-3m1", "property": "refractive index and optical absorption", "method": {"name": "r²SCAN by independent particles, moved to HSE06's gap, without excitons, local fields, phonons or spin–orbit coupling", "program": "dft", "known_error": "In our tests on 54 crystals with direct gaps over 1.2 eV, it missed the refractive index measured below the gap by 3% on average, while Abbe numbers were about a quarter too high, and absorption near the edge was often only half the measured."}, "notes": ["The onsets share the error of HSE06's gap. In our tests on 150 semiconductors to which it gave 1 to 4 eV, HSE06 missed the measured gap by 0.3 eV on average, and was up to about 1 eV too narrow in ionic ones.", "Coordinates of k are in the reciprocal axes of the conventional cell."], "caution": "Some of these results are doubtful; see the notes after them.", "structure": {"cell": {"a": 6.049, "c": 7.467}, "sites": [["Mg", "1a", 0, 0, 0], ["Mg", "2d", "1/3", "2/3", 0.0764], ["Nb", "6i", 0.1544, 0.8456, 0.653], ["O", "2d", "1/3", "2/3", 0.8124], ["O", "3f", 0.5, 0, 0.5], ["O", "6i", 0.1559, 0.8441, 0.1733]], "relaxed_in": "r²SCAN", "starting_structure": "a measured one from the Crystallography Open Database"}, "values": {"refractive_index_at_long_wavelengths": 2.79, "electronic_permittivity": 7.81, "refractive_index_at_589_nm": 3.03, "refractive_index_at_589_nm_by_polarisation": {"across c": 3.11, "along c": 2.88}, "birefringence_at_long_wavelengths": 0.183, "birefringence_at_589_nm": 0.23, "abbe_number": null, "onset_of_direct_absorption_at_1_per_μm_eV": 1.69, "onset_above_band_gap_eV": 0.46, "onset_of_direct_absorption_at_10_per_μm_eV": 2.65, "direct_absorption_at_589_nm_per_μm": 2.0, "efficiency_of_an_ideal_solar_cell_0.5_μm_thick_by_direct_absorption_percent": 18.0}, "ground_state": {"method": "r²SCAN", "program": "dft", "energy_above_hull_meV_per_atom": 0, "magnetic_order": "none"}, "notes_on_the_results": {"notes": ["Every transition is moved up by 0.69 eV, which makes the least direct gap 1.69 eV, as in HSE06. The band gap in HSE06 is 1.23 eV, and without phonons nothing is absorbed between the two.", "The transition across r²SCAN's least direct gap, at a point near k = (0.09, 0.36, 0.48), is weak: its Kane energy 2|p|²/m is 0.04 eV, as a mean over polarisations (0.05 across c and 0.01 along c). No transition at that point up to 3.0 eV higher has a mean Kane energy of 1 eV.", "Up to 9 eV, the mean ε₂, smoothed, has 5 peaks, of which the lowest in energy and the most prominent are 1.5 at 1.8 eV, 13 at 3.1 eV, 8.1 at 5.9 eV and 5.8 at 7.0 eV.", "Light of 589 nm lies above the direct gap, so the index there is the real part of a complex one, which we haven't tested and which can change fast with the wavelength. The mean index rises by 0.6963 from 656 to 486 nm, for an Abbe number of 2.9, which doesn't count, since the crystal absorbs at or near those wavelengths.", "Sunlight (AM1.5G) offers 38.5 mA/cm² above the band gap of 1.23 eV, of which a film 500 nm thick on a mirror, with no reflection at its front, absorbs 21.3. With only the radiative loss of a perfect absorber with that gap, a film's efficiency would be 18.0%. That counts only direct absorption. With so indirect a gap a real film also absorbs with a phonon's help, as silicon does, and could be far more efficient.", "The remaining notes are on the crystal's structure and ground state.", "At its size, the gap in r²SCAN is typically 20 to 40% too narrow, by our tests, and can be under half the real one."]}, "run_times": {"this_property": ["HSE06 single point with band energies (20 atoms, 100 k-points, bands at 2 k-points): 99 s on 16 vCPUs (AMD EPYC).", "r²SCAN single point with independent-particle optics, 2 runs (20 atoms, 144 k-points): 22 s (1 k-point for the optics, 56 empty bands) and 28 min (85 empty bands) on 4 vCPUs (Intel Xeon).", "Together these used 2.3 vCPU-hours."]}}